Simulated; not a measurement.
{"formula": "V4Cr3Fe", "space_group": "P4/mmm", "property": "relaxed structure and formation energy", "method": {"name": "r²SCAN", "program": "dft", "known_error": "On magnetic metals in our tests, it missed measured formation enthalpies by 0.08 eV per atom and volumes by 2% on average. Its competing phases and elements may have used one too. Put on one zero, their energies agreed within 0.13 meV per atom in nine of ten, but about one magnetic run in fifty ended in another state."}, "notes": ["A learned potential took the relaxation's first steps, and DFT finished it. No distortion of lower symmetry was looked for, except any that an order of spins or orbitals brings, so the crystal may be unstable against one.", "The hull is built from a list of measured and predicted phases of these elements, in the same method. Most of those were relaxed by a learned potential and then loosely by DFT, which in a few left the potential's cell as it was.", "In our tests the cohesive energies of 22 transition metals missed by 0.4 eV per atom on average, and a compound carries its elements' errors in proportion.", "The states at the Fermi level are averaged over about 0.1 eV.", "A label such as Cr1 counts that element's sites, in the structure's order.", "The formation energy is relative to bcc V, antiferromagnetic bcc Cr and ferromagnetic bcc Fe.", "Our list of phases has no other structure of this formula, so none was compared.", "r²SCAN puts the magnetic metals Cr, Fe and Co too low in energy beside many of their compounds, so one that has been made can seem unstable, most of all where that element is among its competing phases. In our tests, the formation energies of CoSb, Co₂P, Zr₂Co, HfCo₂, FeGe, FeSi and Cr₃Si lay about 0.1 to 0.2 eV per atom above measured ones, but those of Pt's alloys with Cr or Fe (CrPt₃, FePt, FePt₃ and Fe₃Pt) lay about as far below.", "r²SCAN can give a metal moments that are too large, or that the real one lacks, and can choose the wrong order."], "structure": {"cell": {"a": 4.147, "c": 5.864}, "sites": [["V", "4i", 0, 0.5, 0.2496], ["Cr", "1a", 0, 0, 0], ["Cr", "1b", 0, 0, 0.5], ["Cr", "1c", 0.5, 0.5, 0], ["Fe", "1d", 0.5, 0.5, 0.5]], "relaxed_in": "r²SCAN", "before_relaxation": {"source": "a calculated one from the Alexandria database", "space_group": "P4/mmm", "cell": {"a": 4.1, "c": 5.781}, "sites": [["V", "4i", 0, 0.5, 0.25], ["Cr", "1a", 0, 0, 0], ["Cr", "1b", 0, 0, 0.5], ["Cr", "1c", 0.5, 0.5, 0], ["Fe", "1d", 0.5, 0.5, 0.5]]}}, "values": {"formation_energy_eV_per_atom": -0.04, "energy_above_hull_meV_per_atom": 4, "cohesive_energy_eV_per_atom": 4.27, "band_gap_eV": 0.0, "states_at_fermi_level_per_eV_per_atom": 0.61, "unenhanced_sommerfeld_coefficient_mJ_per_K2_per_mol_of_atoms": 1.43, "density_g_per_cm3": 6.84, "volume_Å3_per_atom": 12.61, "magnetic_order": "ferrimagnetic", "kind_of_order_is_decided_in_this_method": true, "net_moment_μB_per_formula_unit": 1.42, "dimensions_of_bonding": 3, "is_polar": false, "nearest_neighbours_Å": {"V–Cr": 2.54, "V–Fe": 2.54}, "neighbours": {"V": "6 Cr at 2.54 Å, 2 Fe at 2.54 Å and 6 V (5 at 2.93 and 1 at 2.94 Å)", "Cr1": "8 V at 2.54 Å and 6 Cr at 2.93 Å", "Cr2": "8 V at 2.54 Å, 2 Cr at 2.93 Å and 4 Fe at 2.93 Å", "Cr3": "8 V at 2.54 Å, 2 Fe at 2.93 Å and 4 Cr at 2.93 Å", "Fe": "8 V at 2.54 Å and 6 Cr at 2.93 Å"}, "lowest_mixture_of_other_formulas": [{"formula": "V4CrFe", "space_group": "C2/m", "share_of_atoms": 0.75, "formation_energy_eV_per_atom": -0.057, "structure_is_by_analogy": true}, {"formula": "Cr", "share_of_atoms": 0.25}], "energy_above_that_mixture_meV_per_atom": 4}, "notes_on_the_results": {"notes": ["The relaxed crystal is itself among the listed phases, one from Alexandria."]}, "run_times": {"relaxation_and_ground_state": ["The learned potential PET-OMat, first guess at the structure, which DFT may not use (8 atoms): 9 s on 4 vCPUs (AMD EPYC).", "r²SCAN single point, 54 runs (8 atoms, spin-polarised): from 18 s (96 k-points) to 5.9 min (490 k-points, light settings) on 4 vCPUs (AMD EPYC), summing to 2.2 h.", "r²SCAN single point, 6 runs (8 atoms, 490 k-points, spin-polarised, light settings): 48 s to 2.2 min each on 16 vCPUs (AMD EPYC), summing to 9.0 min.", "r²SCAN relaxation, 2 runs (8 atoms, spin-polarised): 17 s (864 k-points, 4 steps) and 18 s (392 k-points, 9 steps) on 16 vCPUs (AMD EPYC).", "r²SCAN single point, 6 runs (8 atoms): from 10 s (490 k-points, light settings) to 30 s (864 k-points, spin-polarised) on 4 vCPUs (AMD EPYC), summing to 2.0 min.", "r²SCAN single point, 10 runs (16 atoms, spin-polarised, light settings): from 23 s (250 k-points) to 36 s (245 k-points) on 16 vCPUs (AMD EPYC), summing to 5.0 min.", "r²SCAN single point, with its SCF unconverged, 2 runs (8 atoms, 490 k-points, spin-polarised, light settings): 3.4 to 6.3 min each on 4 vCPUs (AMD EPYC).", "r²SCAN single point with band energies (8 atoms, 864 k-points, bands at 207 k-points, spin-polarised): 16 s on 16 vCPUs (AMD EPYC).", "Together these used 13 vCPU-hours."]}}